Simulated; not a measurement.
{"formula": "Ag2WO4", "space_group": "Pnnm", "property": "a calculation that gave no result", "of": "the optical frequencies, with the atoms that move in each", "method": {"name": "lattice dynamics at Γ, starting from the crystal as relaxed in vdW-DF-cx", "program": "VASP 6.6.1", "in_general": "The harmonic frequencies at the zone centre of the primitive cell are calculated in the ground state's own method and magnetic order, for a metal or an insulator. They leave out the longitudinal shift, anharmonicity and the rest of the zone, so they can't show that a crystal is stable. Against 15 or more crystals' measurements, r²SCAN's and HSE06's highest frequency was typically 2 or 3% off, more if soft. Our DFT code gives the force constants, or VASP the forces on displaced atoms, from which our own scripts take them. The scripts impose the crystal's symmetry and the acoustic sum rule, and find the modes."}, "notes": ["Its times may leave out other runs that it had begun."], "structure": {"cell": {"a": 5.753, "b": 11.063, "c": 11.749}, "sites": [["Ag", "2a", 0, 0, 0], ["Ag", "2c", 0, 0.5, 0], ["Ag", "4e", 0, 0, 0.3722], ["Ag", "8h", 0.038, 0.2362, 0.1803], ["W", "4f", 0, 0.5, 0.3485], ["W", "4g", 0.4382, 0.7537, 0], ["O", "4g", 0.1591, 0.6731, 0], ["O", "4g", 0.359, 0.0927, 0], ["O", "8h", 0.1022, 0.8099, 0.3809], ["O", "8h", 0.1897, 0.5801, 0.2542], ["O", "8h", 0.2158, 0.3743, 0.3855]], "relaxed_in": "vdW-DF-cx", "starting_structure": "a calculated one from the Materials Project"}, "notes_on_the_results": {"notes": ["It was stopped before it finished."]}, "run_times": {"this_calculation": ["VASP, vdW-DF-cx forces in one displaced cell for Γ phonons, 74 runs (56 atoms, 24 k-points): 38 to 80 min each on 16 vCPUs, summing to 75 h."]}}